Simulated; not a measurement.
{"formula": "Si", "space_group": "P6_3/mmc", "property": "refractive index and optical absorption", "method": {"name": "r²SCAN by independent particles, moved to HSE06's gap, without excitons, local fields, phonons or spin–orbit coupling", "program": "dft", "known_error": "In our tests on 54 crystals with direct gaps over 1.2 eV, it missed the refractive index measured below the gap by 3% on average, while Abbe numbers were about a quarter too high, and absorption near the edge was often only half the measured."}, "caution": "Some of these results are doubtful; see the notes after them.", "values": {"refractive_index_at_long_wavelengths": 3.35, "electronic_permittivity": 11.2, "refractive_index_at_589_nm": 3.78, "refractive_index_at_589_nm_by_polarisation": {"across c": 3.72, "along c": 3.92}, "birefringence_at_long_wavelengths": 0.109, "birefringence_at_589_nm": 0.203, "abbe_number": null, "onset_of_direct_absorption_at_1_per_μm_eV": 2.6, "onset_above_band_gap_eV": 1.64, "onset_of_direct_absorption_at_10_per_μm_eV": 3.01, "direct_absorption_at_589_nm_per_μm": 0.0098, "efficiency_of_an_ideal_solar_cell_0.5_μm_thick_by_direct_absorption_percent": 3.3}, "measured": ["Measured on Si (cubic, Fd-3m): electronic permittivity 11.7.", "Measured on Si (Fd-3m): electronic permittivity 11.9 (300 K).", "Measured on Si (Fd-3m): electronic permittivity 12.", "Measured on Si (phase not stated): refractive index 3.418 (single crystal, at 299792 nm, at 1 THz, float-zone, high resistivity).", "Measured on Si (Fd-3m): refractive index 3.44 (bulk).", "Measured on Si (Fd-3m): refractive index 3.4 (rounded).", "Measured on Si (diamond, Fd-3m): refractive index 3.4 (300 K).", "Measured on Si (diamond, Fd-3m): refractive index 3.44 (at 2500 nm).", "Measured on Si (Fd-3m): refractive index 3.45 (infrared).", "Measured on Si (Fd-3m): refractive index 3.5 (typical value).", "Measured on Si (Fd-3m): refractive index 3.44 (infrared)."], "structure": {"cell": {"a": 3.832, "c": 6.341}, "sites": [["Si", "4f", "1/3", "2/3", 0.0631]], "relaxed_in": "r²SCAN", "starting_structure": "a calculated one from the Materials Project"}, "ground_state": {"method": "r²SCAN", "program": "dft", "energy_above_hull_meV_per_atom": 13, "magnetic_order": "none"}, "notes_on_the_results": {"notes": ["Every transition is moved up by 0.33 eV, which makes the least direct gap 1.69 eV, as in HSE06. The band gap in HSE06 is 0.97 eV, and without phonons nothing is absorbed between the two.", "The transition across r²SCAN's least direct gap, at Γ, is forbidden or nearly so: its Kane energy 2|p|²/m is under 0.01 eV. The first transition at that point whose mean Kane energy is 1 eV or more lies 0.80 eV higher.", "Direct absorption that is under 1 per μm, but can still matter in a thick piece, begins at the least direct gap of 1.69 eV.", "Some polarisation reaches 1 per μm at 2.53 eV, and at 2.65 eV all of them do, a spread of 0.12 eV. By axis, it is first reached at 2.65 eV across c and 2.53 eV along c.", "Up to 9 eV, the mean ε₂, smoothed, has a peak of 41 at 4.2 eV.", "Light of 589 nm lies above the direct gap, so the index there is the real part of a complex one, which we haven't tested and which can change fast with the wavelength. The mean index rises by 0.4570 from 656 to 486 nm, for an Abbe number of 6.1, which doesn't count, since the crystal absorbs at or near those wavelengths.", "Sunlight (AM1.5G) offers 50.0 mA/cm² above the band gap of 0.97 eV, of which a film 500 nm thick on a mirror, with no reflection at its front, absorbs 5.8. With only the radiative loss of a perfect absorber with that gap, a film's efficiency would be 3.3%. That counts only direct absorption. With so indirect a gap a real film also absorbs with a phonon's help, as silicon does, and could be far more efficient.", "The onsets share the error of HSE06's gap. In our tests on 27 semiconductors to which it gave under 1 eV, HSE06 missed the measured gap by 0.2 eV on average.", "The remaining notes are on the crystal's structure and ground state.", "Another structure of this formula, a measured one (COD 4104917) in space group Fd-3m, lies 13 meV per atom below the crystal.", "At its size, the gap in r²SCAN is typically 20 to 40% too narrow, by our tests, and can be under half the real one."]}, "run_times": {"this_property": ["HSE06 single point with band energies (4 atoms, 245 k-points, bands at 2 k-points): 9 s on 16 vCPUs (AMD EPYC).", "r²SCAN single point with independent-particle optics, 2 runs (4 atoms, 486 k-points): 3 s (1 k-point for the optics, 7 empty bands) and 21 s (17 empty bands) on 4 vCPUs (Intel Xeon).", "Together these used 4.0 vCPU-minutes."]}}